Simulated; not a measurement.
{"series": "Binding of C₂H₈N₂, to give Fe(II) with n × ethylenediamine, at a net charge of +2", "what_changes": "the number of ligands, n", "about": "These values are gathered from the members' own records, and the series may have further members that aren't given here. A pair of members is compared in the methods that have both. The methods disagree on it if two put it in opposite orders, each by more than any stated margin, and it's otherwise too close to tell if one is within that margin. Signs are counted likewise. A percentage is null where the mean size is within the margin. Agreement between methods doesn't show that they're right.", "quantities": [{"quantity": "log₁₀ K of binding, with 12 outer waters", "methods_and_checks": ["Single points in def2-TZVPD and SMD water, with any CCSD(T) in a local approximation (DLPNO) and near its basis limit, on B3LYP-D4's structures and vibrations of the lowest forms that a learned potential proposed, at 25 °C. Any CCSD(T) has ωB97M-V's outer waters. All methods share their arrangements, which scatter by about 6 kJ/mol a solute, so small differences between members may be chance. Against 553 binding constants that were measured, or follow from measured constants, ωB97M-V's values with 12 outer waters were 2.5 powers of ten off on average (50% of their mean size), with a mean error of +1.8. The other methods' average misses were: PBE0-D3(BJ) 3.3, r²SCAN-D4 2.9, CCSD(T) 2.5 (on 131). Between like-charged cases that differ only in the ion or the ligand, the 2741 changes were off by 67% of their measured mean size, and 92% of the 1754 of a power of ten or more had the right sign. Within one oxidation state, the 2708 changes were off by 67% of their measured mean size, and 92% of the 1736 of a power of ten or more had the right sign. The check of ωB97M-V, whose marks were 2 powers of ten, 50% and 85%, was missed."], "members": [{"member": "n = 1", "note": "[Fe(H₂O)₆]²⁺ + C₂H₈N₂ ⇌ [Fe(C₂H₈N₂)(H₂O)₄]²⁺ + 2 H₂O. Its record lists a doubt.", "ωB97M-V": 8.3, "PBE0-D3(BJ)": 9.7, "r²SCAN-D4": 8.2}, {"member": "n = 2", "note": "[Fe(C₂H₈N₂)(H₂O)₄]²⁺ + C₂H₈N₂ ⇌ [Fe(C₂H₈N₂)₂(H₂O)₂]²⁺ + 2 H₂O. Its record lists a doubt.", "ωB97M-V": 7.6, "PBE0-D3(BJ)": 7.9, "r²SCAN-D4": 6.8}], "agreement": {"margin": 0.5, "all methods": {"on_each_member's_sign": {"agree": 2, "disagree": 0}, "on_each_pair's_order": {"agree": 1, "disagree": 0}}, "PBE0-D3(BJ) against ωB97M-V": {"on_each_member's_sign": {"agree": 2, "disagree": 0}, "on_each_pair's_order": {"agree": 1, "disagree": 0}, "mean_difference": 0.85, "mean_absolute_difference_as_percent_of_the_mean_size": 10.7, "mean_absolute_difference_in_changes_between_members_as_percent_of_their_mean_size": 157.1}, "r²SCAN-D4 against ωB97M-V": {"on_each_member's_sign": {"agree": 2, "disagree": 0}, "on_each_pair's_order": {"agree": 1, "disagree": 0}, "mean_difference": -0.45, "mean_absolute_difference_as_percent_of_the_mean_size": 5.7, "mean_absolute_difference_in_changes_between_members_as_percent_of_their_mean_size": 100.0}}}, {"quantity": "log₁₀ K of binding, with no outer waters", "methods_and_checks": ["Single points in def2-TZVPD and SMD water, with any CCSD(T) in a local approximation (DLPNO) and near its basis limit, on B3LYP-D4's structures and vibrations of the lowest forms that a learned potential proposed, at 25 °C. Each species' form was chosen by ωB97M-V, allowing for outer waters, and so needn't be its lowest without them, or in another method. Against 553 binding constants that were measured, or follow from measured constants, ωB97M-V's values with no outer waters were 9.3 powers of ten off on average (185% of their mean size), with a mean error of +9.3. The other methods' average misses were: PBE0-D3(BJ) 10.0, r²SCAN-D4 10.1, LC-ωPBE-D3(BJ) 10.4, CCSD(T) 9.1 (on 188). Between like-charged cases that differ only in the ion or the ligand, the 2741 changes were off by 121% of their measured mean size, and 93% of the 1754 of a power of ten or more had the right sign. Within one oxidation state, the 2708 changes were off by 120% of their measured mean size, and 93% of the 1736 of a power of ten or more had the right sign. The check of ωB97M-V, whose marks were 2 powers of ten, 50% and 85%, was missed."], "members": [{"member": "n = 1", "note": "[Fe(H₂O)₆]²⁺ + C₂H₈N₂ ⇌ [Fe(C₂H₈N₂)(H₂O)₄]²⁺ + 2 H₂O. Its record lists a doubt.", "ωB97M-V": 10.2, "PBE0-D3(BJ)": 11.4, "r²SCAN-D4": 10.5, "LC-ωPBE-D3(BJ)": 12.7}, {"member": "n = 2", "note": "[Fe(C₂H₈N₂)(H₂O)₄]²⁺ + C₂H₈N₂ ⇌ [Fe(C₂H₈N₂)₂(H₂O)₂]²⁺ + 2 H₂O. Its record lists a doubt.", "ωB97M-V": 8.5, "PBE0-D3(BJ)": 9.5, "r²SCAN-D4": 8.4, "LC-ωPBE-D3(BJ)": 10.7}], "agreement": {"margin": 0.5, "all methods": {"on_each_member's_sign": {"agree": 2, "disagree": 0}, "on_each_pair's_order": {"agree": 1, "disagree": 0}}, "PBE0-D3(BJ) against ωB97M-V": {"on_each_member's_sign": {"agree": 2, "disagree": 0}, "on_each_pair's_order": {"agree": 1, "disagree": 0}, "mean_difference": 1.1, "mean_absolute_difference_as_percent_of_the_mean_size": 11.8, "mean_absolute_difference_in_changes_between_members_as_percent_of_their_mean_size": 11.8}, "r²SCAN-D4 against ωB97M-V": {"on_each_member's_sign": {"agree": 2, "disagree": 0}, "on_each_pair's_order": {"agree": 1, "disagree": 0}, "mean_difference": 0.1, "mean_absolute_difference_as_percent_of_the_mean_size": 2.1, "mean_absolute_difference_in_changes_between_members_as_percent_of_their_mean_size": 23.5}, "LC-ωPBE-D3(BJ) against ωB97M-V": {"on_each_member's_sign": {"agree": 2, "disagree": 0}, "on_each_pair's_order": {"agree": 1, "disagree": 0}, "mean_difference": 2.35, "mean_absolute_difference_as_percent_of_the_mean_size": 25.1, "mean_absolute_difference_in_changes_between_members_as_percent_of_their_mean_size": 17.6}}}, {"quantity": "the product's shortest bond from the centre to that ligand, in Å", "methods_and_checks": ["B3LYP-D4 in C-PCM water, with no outer waters. Each species' form was chosen by ωB97M-V, allowing for outer waters, and so needn't be its lowest without them, or in another method."], "members": [{"member": "n = 1", "note": "In [Fe(C₂H₈N₂)(H₂O)₄]²⁺.", "B3LYP-D4": 2.182}, {"member": "n = 2", "note": "In [Fe(C₂H₈N₂)₂(H₂O)₂]²⁺.", "B3LYP-D4": 2.189}]}]}